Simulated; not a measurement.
{"formula": "RbSnVCl6", "space_group": "P312", "property": "Mössbauer parameters", "of": {"nucleus": "119Sn"}, "method": {"name": "r²SCAN+rVV10", "program": "dft", "known_error": "In our tests its isomer shifts missed 27 measured ones by 0.12 mm/s on average, and its splittings were typically a quarter off, and too large for tin(II)."}, "notes": ["The parameters are for atoms at rest. Velocities are for the γ ray of 23.87 keV. They are calculated without the U, on the structure and in the magnetic order that r²SCAN+U+rVV10 gave. The splitting has the sign of eQVzz, for the excited level's tabulated quadrupole moment Q of −132 mb (Stone, IAEA, INDC(NDS)-0833, 2021).", "The hyperfine field rests on the calculated magnetic order, leaves out its orbital and dipolar parts, and isn't given as a value. At Sb in Pd₂MnSb it was 15% too large (Phys. Rev. C 13, OSTI 7362589).", "The isomer shift is against CaSnO₃ or SnO₂, from the density at the nucleus by a straight line that is fitted to the measured shifts of 27 sites. How well it ranks similar crystals hasn't been tested.", "Spin–orbit coupling is left out, which can move the gradients at and beside Sn. In our tests it moved some heavy elements' by next to nothing, and Bi's in Bi₂Se₃ by over half.", "The gradients are those of the magnetic state, whose order, uneven filling of the orbitals or slight distortion can give a site a gradient or an asymmetry that the structure's symmetry forbids.", "The remaining notes are on the crystal's structure and ground state.", "In our tests on five chlorides and bromides, the gap in r²SCAN with a U was up to 1.5 eV too narrow.", "r²SCAN+U+rVV10 can choose the wrong magnetic order, or give one to a crystal that really has none."], "caution": "The crystal's structure or ground state is in some doubt; see the notes after the results.", "structure": {"cell": {"a": 6.887, "c": 6.769}, "sites": [["Rb", "1a", 0, 0, 0], ["Sn", "1d", "1/3", "2/3", 0.5], ["V", "1f", "2/3", "1/3", 0.5], ["Cl", "6l", 0.3892, 0.0443, 0.7069]], "relaxed_in": "r²SCAN+U+rVV10 (U = 1 eV on V)", "starting_structure": "a calculated one from the Alexandria database"}, "values": {"sites": {"Sn": {"isomer_shift_mm_per_s": 4.23, "quadrupole_splitting_mm_per_s": -0.29, "Vzz_1e21_V_per_m2": 3.55, "asymmetry": 0, "Vzz_axis": "along c", "contact_hyperfine_field_T": null}}}, "ground_state": {"method": "r²SCAN+U+rVV10", "program": "dft", "energy_above_hull_meV_per_atom": 87, "magnetic_order": "ferromagnetic", "kind_of_order_is_decided_in_this_method": false}, "notes_on_the_results": {"notes": ["At Sn the calculation gives a contact hyperfine field of −40.9 T, counted as positive along the crystal's net spin moment.", "By Löwdin's projections, Sn's valence shell holds 1.93 s and 1.31 p electrons, of which the p orbital along the axis of Vzz holds 0.40 electrons, and the two across it 0.45 each on average. These counts move charge from anions to cations, so they compare only between sites with like neighbours, and to about 0.03 electron. In our tests an imbalance of under 0.2 electron followed the gradient poorly. In a few test crystals an s electron was worth about +3.6 mm/s of shift, and a p electron −0.4.", "The remaining notes are on the crystal's structure and ground state.", "The magnetic order is undecided, since the lowest states are too close to rank with confidence.", "The electrons with a U may settle in several states, and this is the lowest that a search found in this cell."]}, "run_times": {"this_property": ["r²SCAN+rVV10 single point, 3 runs (9 atoms, spin-polarised): from 53 s (4×4×4 k-mesh) to 95 s (150 k-points) on 4 vCPUs (Intel Xeon), summing to 3.9 min.", "r²SCAN+rVV10 single point with electric field gradients (9 atoms, 150 k-points, spin-polarised): 67 s on 4 vCPUs (Intel Xeon).", "Together these used 20 vCPU-minutes."]}}